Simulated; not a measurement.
{"formula": "La2Zn5Si3", "space_group": "P-4m2", "property": "orbital make-up of the electronic states", "method": {"name": "r²SCAN, with Löwdin's projections of the states", "program": "our DFT code", "known_error": "In our tests on 61 crystals, our DFT code and VASP agreed within 0.05 eV on a centre and 1 point on a share nine times in ten, but another choice of orbitals often changes a share by 10 to 60% of itself, and typically moves a centre by 0.1 eV, or by 0.3 for an early metal's d and 0.7 for a metal's p."}, "notes": ["Our DFT code projects the states on free atoms' orbitals, made orthogonal by Löwdin's method, and our own script averages over energy, so counts and shares are approximate.", "A shell's centre is the mean energy of the middle 80% of its filled states, over all its element's atoms, and its marks are the means around their 10% and 90% points. Its count includes its share of the bonds, so a formally empty shell has one too.", "In our tests against measurement (in arXiv:1505.05245 and arXiv:2007.11150), r²SCAN put the d states of Zn and Cd 1.6 to 3.2 eV too high.", "Energies are from the Fermi level, and states are counted down to −12 eV, or −17 for La 5d, Zn 3d and Si 3p. A shell may have gaps between its marks, so its centre is a mean and needn't be a level. Weight in a distant band can pull a mark far out, and the centre too.", "Densities of states are of both spins, and are converged to about 5%, except beside narrow peaks and in dips. Those at the Fermi level are averaged over about 0.1 eV, so beside a steep edge they take in its tail.", "The rest of the states lies in shells that aren't named, such as most elements' outer s, or in no orbital, as between the atoms. Most metals' empty p shells aren't projected on, so their neighbours' counts and shares take in part of that weight.", "The d shell of La is wide enough to take in part of the neighbours' states, so its weight in the filled states and at the Fermi level can be too high.", "The f shell of La is empty in the free atom, so its count is mixed in from other states, and its weight in the filled states and at the Fermi level depends much on the projection."], "structure": {"cell": {"a": 4.355, "c": 9.924}, "sites": [["La", "2g", 0, 0.5, 0.2538], ["Zn", "1a", 0, 0, 0], ["Zn", "1b", 0.5, 0.5, 0], ["Zn", "1c", 0.5, 0.5, 0.5], ["Zn", "2g", 0, 0.5, 0.8696], ["Si", "1d", 0, 0, 0.5], ["Si", "2g", 0, 0.5, 0.6234]], "relaxed_in": "r²SCAN", "starting_structure": "a calculated one from the Alexandria database"}, "values": {"filled_shells": {"La 5d": {"electrons_per_atom": 2.7, "centre_eV": -2.48, "lower_mark_eV": -7.4, "upper_mark_eV": -0.4}, "La 4f": {"electrons_per_atom": 0.2, "centre_eV": -1.71, "lower_mark_eV": -5.7, "upper_mark_eV": -0.2}, "Zn 3d": {"electrons_per_atom": 9.9, "centre_eV": -7.52, "lower_mark_eV": -8.1, "upper_mark_eV": -6.9}, "Si 3p": {"electrons_per_atom": 3.1, "centre_eV": -3.92, "lower_mark_eV": -8.3, "upper_mark_eV": -1.0}}, "states_at_the_fermi_level_per_eV_per_atom": 0.31, "mean_states_per_eV_per_atom_in_ranges_from_the_fermi_level": {"−1.5 to 0 eV": 0.45, "−0.3 to 0 eV": 0.35, "0 to 0.3 eV": 0.4, "0 to 1.5 eV": 0.45}, "shares_at_the_fermi_level_percent": {"La 5d": 40, "Si 3p": 24, "La 4f": 6, "Zn 3d": 1, "the rest": 29}, "states_at_the_fermi_level_per_eV_per_atom_of_its_element": {"La 5d": 0.61, "La 4f": 0.089, "Zn 3d": 0.009, "Si 3p": 0.24}}, "ground_state": {"method": "r²SCAN", "program": "our DFT code", "energy_above_hull_meV_per_atom": 113, "magnetic_order": "none"}, "repeats": [{"of": "the analysis of the shells", "report": ["Our own script projected VASP's r²SCAN states of our DFT code's structure on free atoms' orbitals, made orthogonal by Löwdin's method, so counts and shares are approximate.", "Filled states per atom, of the shells that this analysis covers, with their centre, and in brackets their mean energies around the 10% and the 90% mark: La 5d, 2.7 electrons at −2.48 eV (−7.37 to −0.38); La 4f, 0.2 electrons at −1.76 eV (−5.72 to −0.23); Zn 3d, 10.0 electrons at −7.52 eV (−8.10 to −6.89); Si 3p, 3.1 electrons at −3.90 eV (−8.26 to −1.00).", "Energies are from the Fermi level, and states are counted down to −12 eV, or −17 for La 5d, Zn 3d and Si 3p. A shell may have gaps between its marks, and a little weight in a distant band can pull either one far out. The d shell of La is wide enough to take in part of its neighbours' states, so its count can be too high. The f shell of La is empty in the free atom, so what is counted in it is mixed in from other states, and depends much on the projection."]}, {"of": "the analysis of the Fermi level", "report": ["Our own script projected VASP's r²SCAN states of our DFT code's structure on free atoms' orbitals, made orthogonal by Löwdin's method, so counts and shares are approximate.", "States at the Fermi level, per eV and per atom of each element: La 5d 0.620, La 4f 0.093, Zn 3d 0.008 and Si 3p 0.247. So the states there are 40% La 5d, 6% La 4f, 1% Zn 3d, 24% Si 3p and 29% in other orbitals. The d shell of La is wide enough to take in part of its neighbours' states, so its share can be too high. The f shell of La is empty in the free atom, so its share depends much on the projection.", "All the states, of both spins, per eV and atom: 0.313 at the Fermi level. Below it they average 0.351 over 0.3 eV and 0.447 over 1.5 eV, and above it 0.396 and 0.452.", "Within 1.5 eV of the Fermi level, and averaged over about 0.1 eV, that density is highest (0.78) at +1.30 eV. It is lowest (0.21) at +0.40 eV."]}], "notes_on_the_results": {"notes": ["Within 1.5 eV of the Fermi level the density of states, per eV and atom and averaged over about 0.1 eV, is highest (0.78) at +1.30 eV. Within 1.5 eV of the Fermi level it is lowest (0.21) at +0.40 eV.", "The remaining notes are on the crystal's structure and ground state.", "Another structure of this formula, one built by analogy with a form of Sr₂Zn₅Si₃, in space group P4mm, lies 104 meV per atom below the crystal."]}, "run_times": {"this_property": ["Our DFT code, r²SCAN single point with density of states (10 atoms, 256 k-points, 1,575-point k-mesh for the density of states): 33 s on 16 vCPUs (Intel Xeon)."]}}